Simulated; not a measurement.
{"formula": "Co3TeO8", "space_group": "P6_3mc", "property": "band gap and magnetic moments under pressure", "method": {"name": "r²SCAN+U (U = 2.3 eV on Co), from cells of slightly less and more volume with the shape and atoms relaxed, at 0 K", "program": "dft", "known_error": "In our tests of r²SCAN on nine mostly stiff crystals without moments, the gap's dE/d ln V was on average 1.0 eV from the measured one and its dE/dP 7 meV per GPa, though a soft crystal's error per GPa can be many times that, and those tests say nothing of a magnet's slopes."}, "notes": ["The slopes leave out spin–orbit coupling, which can change them.", "The remaining notes are on the crystal's structure and ground state.", "r²SCAN+U can choose the wrong magnetic order, or give one to a crystal that really has none."], "caution": "Some of these results are doubtful; see the notes after them.", "structure": {"cell": {"a": 5.641, "c": 8.897}, "sites": [["Co", "6c", 0.1702, 0.8298, 0], ["Te", "2b", "1/3", "2/3", 0.2766], ["O", "2a", 0, 0, 0.0889], ["O", "2b", "1/3", "2/3", 0.896], ["O", "6c", 0.1628, 0.8372, 0.3804], ["O", "6c", 0.4833, 0.5167, 0.1238]], "relaxed_in": "r²SCAN+U (U = 2.3 eV on Co)", "starting_structure": "a calculated one from the Alexandria database"}, "values": {"gap_slope_with_pressure_meV_per_GPa": -21.6, "gap_slope_with_log_volume_eV": 3.24, "least_direct_gap_slope_with_log_volume_eV": 0.64, "log_moment_slope_with_log_volume": 2.06, "hydrostatic_bulk_modulus_GPa": 150}, "ground_state": {"method": "r²SCAN+U", "program": "dft", "energy_above_hull_meV_per_atom": 88, "band_gap_eV": 0.61, "band_gap_with_spin_orbit_eV": 0.61, "magnetic_order": "ferromagnetic", "kind_of_order_is_decided_in_this_method": false}, "notes_on_the_results": {"notes": ["With 2% less and more volume (steps of 0.02 in ln V), and the shape and atoms relaxed, in the same magnetic order, the pressure changes by +3.14 and −2.87 GPa, which is a bulk modulus of 150 GPa. Each 1% of volume changes a by 0.31% and c by 0.38%.", "The r²SCAN+U gap changes by −67 meV when squeezed and by +63 meV when stretched, so dE/d ln V is 3.24 eV and dE/dP is −21.6 meV per GPa.", "The least direct gap changes by −13 meV when squeezed and by +12 meV when stretched, so its dE/d ln V is 0.64 eV and its dE/dP is −4.2 meV per GPa.", "The integral of the spin density's size, which is 0.14 μB per atom, changes by −3.85% when squeezed and by +4.37% when stretched, so d ln m/d ln V is 2.06. The net moment doesn't change.", "A slope of under 1 eV in the volume is within the method's error, so even its sign is unsure.", "The remaining notes are on the crystal's structure and ground state.", "Learned potentials relaxed some other structures of this formula and put them higher, and DFT didn't calculate them, so one may still be lower.", "The magnetic order is undecided, since the lowest states are too close to rank with confidence.", "Where the moments lie on non-metals, the gap in r²SCAN+U can be far narrower than a hybrid functional's."]}, "run_times": {"this_property": ["r²SCAN+U relaxation in a fixed cell, 5 runs (24 atoms, 245 k-points, spin-polarised): from 29 s (1 step) to 71 s (6 steps) on 16 vCPUs (AMD EPYC), summing to 4.1 min.", "r²SCAN+U single point with band energies, 3 runs (24 atoms, 245 k-points, bands at 35 k-points, spin-polarised): 30 to 31 s each on 16 vCPUs (AMD EPYC), summing to 92 s.", "Together these used 90 vCPU-minutes."]}}